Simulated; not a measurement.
{"material": "amorphous ZrO₂", "defect": "Be in place of Zr", "method": "These results are calculated by density functional theory, in the hybrid HSE06 unless a key names another functional. The film is modelled by 6 periodic cells, with no surface, which were chosen from 12 for a low energy and a wide gap. First the learned potential PET-MAD-S 1.6 quenched them from the melt at about 70 K/ps, with springs to keep hot anions from pairing. r²SCAN then aged each by keeping whichever of over 100 local disturbances lowered it, and r²SCAN+rVV10 relaxed it to zero stress. Plain r²SCAN then relaxed its atoms once more. Each site is a random Zr atom of a cell. The film only relaxes about the defect, and isn't melted or annealed with it, so an impurity that was there during growth may be bonded otherwise. Our plane-wave PAW DFT code relaxed each charge at fixed volume and spin, first in r²SCAN (500 eV) from distorted starts and from the neighbouring charges' structures, and then in HSE06 (450 eV) from the best of those, at Γ. Spin–orbit coupling and zero-point motion are left out. Charged cells have Kumagai and Oba's correction, and vertical levels that of Gake et al., both in our own code, with the film's dielectric constants from perturbation theory in r²SCAN, at Γ in one to three of its cells.", "known_error": "In our tests, mostly on vacancies, H and main-group guests in oxides and nitrides, a site's thermodynamic level in HSE06 moved by 0.05 eV in VASP at the same structures (root mean square), by 0.2 in a cell four times as large, and by 0.2 with 60% more starts, which moved a mean of six sites by 0.1. Most hardly moved, and a few by 1 eV or more. Those starts moved HSE06's vertical levels by 0.4 eV, and formation energies in both HSE06 and r²SCAN by 0.2, apart from two sites in Si₃N₄. Where we compared them, HSE06's gaps of such cells lay from about 1.5 eV under measured ones (SiO₂ and AlN) to about 1 over (Nb₂O₅), so whether a level near an edge is in a real film's gap isn't settled.", "check_against_measurements": "In HSE06, eleven vertical levels in amorphous oxides were 0.9 eV from measured absorption, photoemission and detrapping energies (root mean square), which misses our bar of 0.6, though an absorption also has the attraction that these leave out. The error in a change was 1.2 eV, against 2.1 for predicting none. HSE06's thermodynamic levels in two silicate glasses failed against redox potentials in melts: under 80% of pairs were in order, and changes were worse than predicting none. A melt compensates each charge and these cells don't, and the errors follow the defect's charge, by about 1 eV for each unit.", "definitions": "A level is the Fermi level at which two relaxed charges are equal in energy, whatever barrier lies between them. A vertical level keeps the atoms of its first charge, and has no attraction between electron and hole. Each method's edges are its own highest filled and lowest empty levels of the same cell with nothing added. They can be tail states, and they and the film's own traps can lie on the miscoordinated atoms that a fast quench leaves. U is the level at which a charge gains an electron less that at which it loses one. It is given only at sites where every carrier is on or beside the defect, and the spin on the Be changes in both steps with no bond between anions made or broken, so its mean needn't be the difference of the mean levels. A carrier counts as spread if under about half of it lies in a sphere of 15 atoms' volume. So small a cell can't hold a shallow, hydrogen-like state. A state with no unpaired electron is spin-restricted. Each method has its own state of each charge, which is the lowest that it found, except that one with a spread carrier has to be 0.7 eV lower to count, and one with a carrier trapped elsewhere 0.5 eV. Charges that weren't tried can be lower, as the film itself can trap further carriers. A bond is any contact within 0.45 Å of the covalent radii's sum that no third atom bridges at over 80°. Formation energies have the Fermi level at the method's own valence edge, and exchange atoms with hcp Be and ω-Zr. They leave out what the glass itself gained, where undoing the defect shows a gain. If the Be held all the change, its formal valence would be the charge plus 4. An atom's spin or share is that in its Voronoi cell.", "charges_tried": ["0", "−1", "−2"], "site": "1 of 6", "place_angstrom": [7.76, 9.18, 0.33], "bonds_of_the_Zr_that_was_there_in_r2scan": "O at 2.03, O at 2.08, O at 2.08, O at 2.10, O at 2.15, O at 2.17 Å", "the_host_cells_atoms_by_number_of_bonds_in_r2scan": {"O": {"2": 1, "3": 48, "4": 23}, "Zr": {"5": 1, "6": 12, "7": 23}}, "structure_before_relaxing_made_from_the_r2scan_host": {"lattice_angstrom": [[10.781, -0.243, 0.271], [-0.239, 11.402, 0.036], [0.272, 0.034, 10.858]], "positions_angstrom": {"O1": [11.08, 0.84, 10.55], "O2": [0.97, 1.37, 7.25], "O3": [10.12, 6.13, 8.56], "O4": [5.57, 4.63, 1.1], "O5": [1.54, 9.35, 1.35], "O6": [9.0, 8.12, 9.72], "O7": [5.75, 11.24, 7.45], "O8": [2.54, 5.81, 5.42], "O9": [9.94, 6.13, 0.72], "O10": [10.01, 3.56, 1.99], "O11": [0.52, 10.02, 9.43], "O12": [8.1, 4.27, 5.64], "O13": [11.04, 8.69, 3.85], "O14": [5.45, 4.95, 3.89], "O15": [10.36, 9.97, 7.36], "O16": [4.99, 7.62, 0.93], "O17": [-0.52, 7.84, 6.15], "O18": [5.62, 1.86, 1.36], "O19": [8.41, 4.07, 10.84], "O20": [6.07, 11.73, 3.92], "O21": [2.15, 5.17, 8.2], "O22": [10.06, 2.67, 4.63], "O23": [7.68, 6.67, 6.72], "O24": [0.89, 3.88, 10.21], "O25": [4.41, 1.62, 6.08], "O26": [2.54, 5.73, 0.32], "O27": [3.29, 10.88, 4.7], "O28": [9.12, -0.2, 4.6], "O29": [1.23, 0.35, 2.14], "O30": [2.76, -0.11, 10.47], "O31": [3.28, 3.02, 0.6], "O32": [5.83, 7.79, 3.59], "O33": [5.27, 1.02, 9.83], "O34": [-0.43, 5.56, 4.37], "O35": [0.93, 6.89, 2.11], "O36": [8.14, 5.87, 2.97], "O37": [4.39, 6.22, 8.71], "O38": [1.71, 8.08, 8.19], "O39": [9.53, 9.22, 1.45], "O40": [6.79, 6.54, 9.44], "O41": [3.18, 8.34, 5.77], "O42": [7.19, 1.91, 5.92], "O43": [7.02, 2.24, 8.62], "O44": [8.09, 4.61, 8.17], "O45": [1.83, 4.36, 2.76], "O46": [7.95, 9.43, 6.35], "O47": [5.34, 3.95, 9.29], "O48": [3.11, 2.7, 8.68], "O49": [8.62, 0.52, 7.54], "O50": [9.14, 12.41, 2.06], "O51": [3.34, 8.42, 10.37], "O52": [5.46, 3.86, 6.73], "O53": [7.6, 7.27, 0.99], "O54": [1.35, 13.51, 4.16], "O55": [4.26, 8.84, 8.1], "O56": [7.71, 1.47, 0.09], "O57": [8.6, 8.17, 4.15], "O58": [2.2, 3.26, 6.22], "O59": [4.01, -0.4, 2.04], "O60": [6.9, -1.09, 1.78], "O61": [2.76, 11.06, 7.49], "O62": [4.19, 2.66, 3.62], "O63": [8.66, 10.75, 9.94], "O64": [9.89, 2.33, 8.91], "O65": [3.8, 6.16, 2.57], "O66": [6.35, 9.64, 9.93], "O67": [5.17, 6.74, 6.21], "O68": [7.3, 2.79, 3.3], "O69": [0.91, -0.24, 4.74], "O70": [3.38, 8.62, 3.16], "O71": [10.54, 3.9, 6.92], "O72": [5.75, 9.67, 5.21], "Zr73": [6.19, 6.28, 2.16], "Zr74": [4.95, 2.17, 7.93], "Zr75": [7.16, 0.15, 9.12], "Zr76": [3.02, 6.83, 7.28], "Zr77": [8.75, 6.02, 10.06], "Zr78": [9.77, 7.43, 2.54], "Zr79": [0.27, 10.77, 0.55], "Zr80": [10.62, 0.96, 3.77], "Zr81": [2.57, 9.82, 9.11], "Zr82": [2.13, -1.22, 3.24], "Zr83": [5.73, 3.05, 4.8], "Zr84": [5.13, 9.99, 3.16], "Zr85": [10.4, 0.12, 8.64], "Zr86": [6.22, 5.5, 7.68], "Zr87": [3.86, 4.08, 2.33], "Zr88": [1.07, 3.33, 8.03], "Zr89": [9.64, 2.4, 0.26], "Zr90": [5.27, 7.92, 9.79], "Zr91": [7.38, -0.11, 5.74], "Zr92": [3.96, 6.89, 4.46], "Zr93": [7.01, 7.96, 5.35], "Zr94": [8.51, 2.8, 7.26], "Zr95": [2.76, 7.63, 1.37], "Zr96": [10.51, 8.19, 8.39], "Zr97": [3.4, 4.5, 9.7], "Zr98": [1.14, 4.1, 4.72], "Zr99": [0.68, 5.1, 1.08], "Zr100": [4.07, 1.07, 11.47], "Zr101": [4.12, 10.05, 6.43], "Zr102": [8.82, 4.11, 3.72], "Zr103": [6.63, 3.13, 10.69], "Zr104": [2.4, 1.22, 5.74], "Zr105": [7.3, 1.0, 2.21], "Zr106": [9.49, 5.68, 6.56], "Zr107": [9.9, 9.42, 5.4], "Be108": [7.76, 9.18, 0.33]}}, "gap_in_hse06_ev": 5.28, "gap_in_r2scan_ev": 4.11, "levels": [{"charges": "0/−1", "above_valence_edge_in_hse06_ev": 1.96, "below_conduction_edge_in_hse06_ev": 3.32, "above_valence_edge_in_r2scan_ev": 0.99, "notes_on_hse06": ["Here the spin changes on the atoms beside the Be, and hardly on the Be itself."]}, {"charges": "−1/−2", "above_valence_edge_in_hse06_ev": 1.06, "below_conduction_edge_in_hse06_ev": 4.22, "above_valence_edge_in_r2scan_ev": 0.38, "notes_on_hse06": ["Here the spin changes on the atoms beside the Be, and hardly on the Be itself."]}, {"charges": "0/−2", "above_valence_edge_in_hse06_ev": 1.51, "below_conduction_edge_in_hse06_ev": 3.77, "above_valence_edge_in_r2scan_ev": 0.69}], "vertical_levels": [{"from_charge": "−1", "to_charge": "−2", "above_valence_edge_in_hse06_ev": 2.74, "below_conduction_edge_in_hse06_ev": 2.54}], "states_in_hse06": [{"charge": "0", "unpaired_electrons": 0, "carriers": "on or beside the defect", "lowest_of_the_charges_tried_at_fermi_levels": "below 1.51 eV", "formation_energy_in_r2scan_ev": 7.3, "bonds_of_the_added_Be": "O at 1.59, O at 1.60, O at 1.69, O at 1.77 Å", "new_bonds_between_anions": ["O39–O53 at 1.43 Å"], "other_minima": [{"uncorrected_energy_over_this_in_hse06_ev": 0.06, "unpaired_electrons": 0}, {"uncorrected_energy_over_this_in_hse06_ev": 0.45, "unpaired_electrons": 2, "carriers": "some trapped elsewhere in the film"}, {"uncorrected_energy_over_this_in_hse06_ev": 1.04, "unpaired_electrons": 2, "carriers": "some trapped elsewhere in the film"}], "unpaired_electrons_tried_in_either_method": [0, 2], "starts": {"HSE06": 5, "r²SCAN": 23}, "largest_force_ev_per_angstrom": 0.034, "relaxed_positions_of_atoms_that_moved_over_0.15_angstrom": {"O3": [10.25, 6.09, 8.44], "O6": [9.01, 8.02, 9.58], "O16": [5.31, 7.45, 0.95], "O20": [5.99, 11.94, 4.07], "O32": [5.78, 7.7, 3.71], "O36": [8.07, 5.91, 2.71], "O40": [6.89, 6.42, 9.49], "O51": [3.6, 8.51, 10.53], "O53": [8.3, 8.67, 1.15], "O59": [3.81, -0.25, 2.15], "O60": [6.56, -0.86, 1.9], "O63": [8.79, 10.65, 9.91], "O66": [6.67, 9.49, 9.86], "Zr73": [6.07, 6.15, 2.3], "Zr77": [8.87, 5.92, 9.86], "Zr84": [4.99, 10.19, 3.28], "Zr90": [5.48, 7.9, 9.88], "Be108": [7.99, 9.17, -0.52]}}, {"charge": "−1", "unpaired_electrons": 1, "carriers": "on or beside the defect", "formation_energy_in_r2scan_ev": 8.3, "correction_included_in_hse06_ev": 0.32, "bonds_of_the_added_Be": "O at 1.53, O at 1.55, O at 1.57 Å", "atoms_with_most_spin": [{"atom": "O63", "spin": 0.84, "from_the_added_atom_angstrom": 2.4, "bonds": "Zr at 2.16, Zr at 2.23 Å"}], "other_minima": [{"uncorrected_energy_over_this_in_hse06_ev": -0.43, "unpaired_electrons": 1, "carriers": "some trapped elsewhere in the film"}], "unpaired_electrons_tried_in_either_method": [1], "starts": {"HSE06": 4, "r²SCAN": 16}, "largest_force_ev_per_angstrom": 0.025, "relaxed_positions_of_atoms_that_moved_over_0.15_angstrom": {"O1": [10.92, 0.73, 10.6], "O20": [6.02, 11.87, 4.05], "O29": [1.05, 0.25, 2.14], "O39": [9.53, 9.0, 1.36], "O59": [3.86, -0.27, 2.12], "O60": [6.65, -0.93, 1.9], "O63": [8.68, 10.64, 10.06], "O66": [6.23, 9.74, 9.77], "Zr79": [0.2, 10.63, 0.54], "Zr84": [5.03, 10.12, 3.24], "Be108": [8.46, 8.46, 0.35]}}, {"charge": "−2", "unpaired_electrons": 0, "lowest_of_the_charges_tried_at_fermi_levels": "above 1.51 eV", "formation_energy_in_r2scan_ev": 8.68, "correction_included_in_hse06_ev": 0.77, "bonds_of_the_added_Be": "O at 1.52, O at 1.56, O at 1.59 Å", "other_minima": [{"uncorrected_energy_over_this_in_hse06_ev": 0.09, "unpaired_electrons": 0}], "unpaired_electrons_tried_in_either_method": [0], "starts": {"HSE06": 2, "r²SCAN": 11}, "largest_force_ev_per_angstrom": 0.042, "relaxed_positions_of_atoms_that_moved_over_0.15_angstrom": {"O13": [10.94, 8.79, 3.7], "O20": [6.03, 11.87, 4.04], "O39": [9.51, 9.18, 1.14], "O53": [7.69, 7.12, 0.95], "O59": [3.89, -0.28, 2.11], "O60": [6.68, -0.91, 1.9], "O66": [6.1, 9.8, 9.86], "Zr78": [9.63, 7.46, 2.33], "Zr84": [5.05, 10.12, 3.22], "Be108": [8.65, 9.23, -0.2]}}]}